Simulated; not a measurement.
{"formula": "C10H6N8", "space_group": "P2_1/c", "property": "band gap", "method": {"name": "HSE06, without phonons or spin–orbit coupling, but for the values that name the coupling", "program": "dft", "known_error": ""}, "notes": ["HSE06's band edges were sought on its k-mesh, at points where the ground state's bands lie at or near their edges, and where its own levels pointed to a narrower gap. So a place that symmetry doesn't fix is usually taken from those bands, and is only rough.", "Coordinates of k are in the reciprocal axes of the conventional cell."], "structure": {"cell": {"a": 12.845, "b": 5.433, "c": 6.732, "beta": 91.53}, "sites": [["C", "4e", 0.0938, 0.0049, 0.0665], ["C", "4e", 0.2025, 0.0063, 0.141], ["C", "4e", 0.2655, 0.7017, 0.6193], ["C", "4e", 0.3382, 0.2076, 0.2891], ["C", "4e", 0.4018, 0.0037, 0.2629], ["H", "4e", 0.2334, 0.6298, 0.057], ["H", "4e", 0.3685, 0.1256, 0.8578], ["H", "4e", 0.4833, 0.0088, 0.3105], ["N", "4e", 0.0295, 0.1812, 0.1292], ["N", "4e", 0.0665, 0.6755, 0.4396], ["N", "4e", 0.2389, 0.2107, 0.2282], ["N", "4e", 0.3652, 0.7023, 0.6785]], "relaxed_in": "r²SCAN+rVV10", "starting_structure": "a measured one from the Crystallography Open Database"}, "values": {"band_gap_eV": 2.79, "gap_type": "indirect, but nearly direct", "valence_top_at": "near k = (0.33, 0, 0.4)", "conduction_bottom_at": "Γ", "least_direct_gap_eV": 2.81, "least_direct_gap_at": "zone-boundary point k = (0.5, 0, 0)", "band_gap_with_spin_orbit_eV": 2.79}, "ground_state": {"method": "r²SCAN+rVV10", "program": "dft", "energy_above_hull_meV_per_atom": 371, "band_gap_eV": 1.45, "magnetic_order": "none"}, "notes_on_the_results": {"notes": ["Spin–orbit coupling doesn't change the gap in r²SCAN on this structure, and so is taken not to change HSE06's."]}, "run_times": {"this_property": ["HSE06 single point with band energies (48 atoms, 32 k-points, bands at 5 k-points): 41 s on 32 vCPUs (Intel Xeon).", "r²SCAN single point, 2 runs (48 atoms): 6 s (24 k-points) and 19 s (80 k-points) on 16 vCPUs (Intel Xeon).", "r²SCAN single point with band energies, 3 runs (48 atoms, 24 k-points): from 9 s (bands at 10 k-points) to 13 s (bands at 56 k-points) on 16 vCPUs (Intel Xeon), summing to 32 s.", "r²SCAN+SOC single point with band energies (48 atoms, 24 k-points, with a search for the band edges over many further k-points): 22 s on 16 vCPUs (Intel Xeon).", "Together these used 43 vCPU-minutes.", "Of these, the runs added for a study of the band edges with spin–orbit coupling (methods run: r²SCAN, r²SCAN+SOC) used 21 vCPU-minutes.", "A calculation may also rest on runs that weren't added for it."]}}